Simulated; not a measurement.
{"formula": "Zr2TiNi2", "space_group": "Immm", "property": "electric field gradients and quadrupole couplings", "method": {"name": "r²SCAN", "program": "our DFT code", "known_error": "In our tests on 74 crystals, 83 quadrupole couplings of various elements lay typically 10% from the measured ones, and within 25% four times in five, though small ones can be far off."}, "notes": ["The gradients are for atoms at rest. Vzz is the tensor's principal value of largest size. A coupling is the size of eQVzz/h, for the isotope's tabulated quadrupole moment Q (Stone, IAEA, INDC(NDS)-0833, 2021).", "The gradient at Ni is less sure than the known error says. In our repeats of gradients over 0.3 × 10²¹ V/m² that passed our other checks, our DFT code's and VASP's sizes differed by over a quarter at 17 of 48 sites of Ni and 12 of 44 of Ir, against 4% of all others."], "caution": "Some of these results are doubtful; see the notes after them.", "structure": {"cell": {"a": 3.823, "b": 5.235, "c": 8.386}, "sites": [["Zr", "4i", 0, 0, 0.2983], ["Ti", "2b", 0, 0.5, 0.5], ["Ni", "4g", 0, 0.2729, 0]], "relaxed_in": "r²SCAN", "starting_structure": "a calculated one from the Alexandria database"}, "values": {"sites": {"Zr": {"Vzz_1e21_V_per_m2": -2.52, "asymmetry": 0.6, "isotope": "91Zr", "quadrupole_coupling_size_MHz": 10.7, "highest_NQR_line_MHz": 3.04}, "Ti": {"Vzz_1e21_V_per_m2": 3.97, "asymmetry": 0.36, "Vzz_axis": "along c", "isotope": "49Ti", "quadrupole_coupling_size_MHz": 23.7, "highest_NQR_line_MHz": 5.01}, "Ni": {"Vzz_1e21_V_per_m2": -2.16, "asymmetry": 0.23, "isotope": "61Ni", "quadrupole_coupling_size_MHz": 8.44, "highest_NQR_line_MHz": 4.26}}}, "ground_state": {"method": "r²SCAN", "program": "our DFT code", "energy_above_hull_meV_per_atom": 63, "magnetic_order": "none"}, "notes_on_the_results": {"notes": ["At Zr and Ni, a coarser mesh of k-points may change the gradient by up to a quarter, or by 0.04 × 10²¹ V/m² where it is small."]}, "run_times": {"this_property": ["Our DFT code, r²SCAN single point with electric field gradients (5 atoms, 5,184 k-points): 34 s on 16 vCPUs (Intel Xeon).", "Our DFT code, r²SCAN single point with electric field gradients (5 atoms, 2,304 k-points): 45 s on 4 vCPUs (Intel Xeon).", "Together these used 12 vCPU-minutes."]}}